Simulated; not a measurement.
{"formula": "Mg2GaSn2", "space_group": "Cmc2_1", "property": "optical response and colour of a metal", "method": {"name": "r²SCAN", "program": "dft", "known_error": "In our tests on 21 metals, its reflectance near 633 nm missed the measured one by 4 percentage points in the median, but by 19 to 28 in copper, TiN and AuAl₂, and in an earlier test by 38 in VN."}, "notes": ["The spectrum is that of independent particles, without local fields or spin–orbit coupling. The free electrons' damping isn't calculated, but taken as 0.1 eV. The transitions between bands are smeared by 0.1 eV, and their lifetimes, which would smooth peaks and dips, are left out.", "A reflectance is a flat surface's at normal incidence, and the colour is that of its mirror reflection in daylight. They and ε are means over polarisations. The film is free-standing and has that mean ε, and the sunlight is AM1.5G. The sphere is far smaller than the wavelength, and a value for a range is a mean over photon energy.", "The lowest plasmon is taken as the first energy at which ε₁ rises through zero with an ε₂ under 2, or under 5 if that zero is sharp. The strongest peak of energy loss can lie far higher. Over 8 eV ε₁ often grazes zero, so the plasmon can be many eV wide, and another zero could have counted. Its energy hasn't been tested against measurement.", "The remaining notes are on the crystal's structure and ground state.", "r²SCAN puts grey tin, the reference for Sn, about 0.1 eV per atom too far below white tin, the metal (against the real difference in Mehl et al., arXiv:2010.07168). So a metal's formation energy can be about 0.1 eV too high for each Sn atom, as our fit to measured intermetallics also finds, with a wide scatter. That changes its energy above the hull only where elemental Sn is a competing phase."], "values": {"unscreened_plasma_energy_of_free_electrons_eV": 5.14, "least_unscreened_plasma_energy_over_polarisations_eV": 3.78, "polarisation_of_plasmon_and_onset": "along c", "lowest_plasmon_eV": 13.1, "interband_onset_eV": null, "reflectance_percent": {"450 nm": 80, "550 nm": 80, "633 nm": 80, "650 nm": 80}, "permittivity_at_633_nm": {"ε1": -32, "ε2": 32}, "interband_ε2": {"0.5 eV": 154, "0.75 eV": 126, "1 eV": 92, "1.25 eV": 71, "1.5 eV": 57, "2 eV": 30, "3 eV": 11, "5 eV": 2.3}, "plasmonic_quality_−ε1/ε2_at_633_nm": 1.0, "colour_CIELAB": {"L*": 92, "a*": 0, "b*": 0, "C*": 0}, "sunlight_absorbed_by_an_opaque_piece_percent": 20, "daylight_through_a_10_nm_film_percent": 11, "width_of_hyperbolic_range_eV": 0.0, "absorption_of_a_small_sphere_in_water_um2_per_um3": {"400 to 700 nm": 6.5, "700 to 1350 nm": 1.8}, "mean_interband_ε2_from_800_to_2500_nm": 96}, "structure": {"cell": {"a": 4.573, "b": 16.399, "c": 6.116}, "sites": [["Mg", "4a", 0, 0.0976, 0], ["Mg", "4a", 0, 0.2989, 0.2315], ["Ga", "4a", 0, 0.102, 0.5089], ["Sn", "4a", 0, 0.3181, 0.7402], ["Sn", "4a", 0, 0.4958, 0.2645]], "relaxed_in": "r²SCAN", "starting_structure": "a calculated one from the Alexandria database"}, "ground_state": {"method": "r²SCAN", "program": "dft", "energy_above_hull_meV_per_atom": 167, "magnetic_order": "none"}, "notes_on_the_results": {"notes": ["The free electrons' plasma energy is 5.14 eV (5.5 along a, 3.8 along b and 5.9 along c). The plasmon is given for light polarised along c, where the crystal conducts best. With the transitions between bands, the lowest plasmon lies at 13.10 eV, where that polarisation's ε₁ rises through zero and ε₂, with the free electrons' part, is 0.10.", "For light polarised along c, the ε₂ of the transitions between bands is already over 1 at 0.3 eV, the lowest energy that is looked at, so no onset is given. A clear window, in which it stays under 1 just above the plasmon, is looked for only where the plasmon lies under 5 eV.", "The absorption of a small sphere of it in water has no strong, clear peak between 0.5 and 5 eV, but rises to 73 μm² per μm³ by 5 eV. The sphere's plasmon needs ε₁ near −3.5 and a small ε₂.", "From 0.31 eV to 0.82 eV, ε₁ is negative for one polarisation and positive for another. But to count as hyperbolic it has to be larger in size than ε₂ in both, and no such range is 0.05 eV wide. Within that stretch it comes nearest at 0.66 eV, where ε is −85 + 134i along a, 30 + 132i along b and −24 + 146i along c."]}, "run_times": {"this_property": ["r²SCAN single point with independent-particle optics (10 atoms, 288 k-points, 128 bands, k·p interpolation between the k-points): 2.8 min on 4 vCPUs (Intel Xeon)."]}}